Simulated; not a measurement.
{"formula": "Y3CuAg2", "space_group": "P4/mmm", "property": "plasma frequency and Fermi velocity", "method": {"name": "r²SCAN", "program": "The DFT code and BoltzTraP2 26.3.1", "known_error": "In our tests on 28 metals, its plasma frequencies missed the measured ones by 13% in the median and were mostly too high, most of all in the magnets Fe and FeSn, at 1.7 and 2.6 times the measured."}, "notes": ["BoltzTraP2 interpolated the bands from 945 irreducible k-points. The sums over the Fermi surface are at 300 K, without spin–orbit coupling. The plasma frequency is Drude's, unscreened. All electrons are taken to have one mean free path λ, which isn't calculated. Correlations that make electrons heavier are left out."], "values": {"plasma_frequency_eV": 4.79, "rms_fermi_velocity_1e5_m_per_s": 6.02, "resistivity_times_mean_free_path_1e-16_ohm_m2": 13.1, "lowest_plasma_frequency_eV": 4.63, "highest_plasma_frequency_eV": 4.87, "resistivity_times_mean_free_path_along_best_axis_1e-16_ohm_m2": 12.4, "resistivity_times_mean_free_path_along_worst_axis_1e-16_ohm_m2": 14.7}, "structure": {"cell": {"a": 3.553, "c": 10.836}, "sites": [["Y", "1a", 0, 0, 0], ["Y", "2g", 0, 0, 0.3442], ["Cu", "1d", 0.5, 0.5, 0.5], ["Ag", "2h", 0.5, 0.5, 0.1713]], "relaxed_in": "r²SCAN", "starting_structure": "a calculated one from the Alexandria database"}, "ground_state": {"method": "r²SCAN", "program": "dft", "energy_above_hull_meV_per_atom": 10, "magnetic_order": "none"}, "notes_on_the_results": {"notes": ["The plasma frequency is 4.87 eV in the ab plane and 4.63 along c, with a root mean square of 4.79. On their own k-mesh, these sums have 0.55 states per eV and atom at the Fermi level.", "The resistivity times λ is 12.4 × 10⁻¹⁶ Ω m² in the ab plane and 14.7 along c, with a harmonic mean of 13.1."]}, "run_times": {"this_property": ["r²SCAN single point with band energies, 2 runs (6 atoms, 324 k-points): 13 s (bands at 60 k-points) and 14 s (bands at 156 k-points) on 4 vCPUs (AMD EPYC).", "r²SCAN single point with band energies, 5 runs (6 atoms, 324 k-points): from 8 s (bands at 355 k-points) to 11 s (bands at 945 k-points) on 16 vCPUs (AMD EPYC), summing to 45 s.", "BoltzTraP2, band interpolation and Boltzmann transport, 4 runs (6 atoms, 6 bands): from 7 s (60 irreducible k-points) to 12 s (945 irreducible k-points) on 4 vCPUs (Intel Xeon), summing to 39 s.", "Together these used 16 vCPU-minutes."]}}